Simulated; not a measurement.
{"formula": "Rb2TcOCl5", "space_group": "I4mm", "property": "relaxed structure and formation energy", "method": {"name": "r²SCAN+rVV10", "program": "dft"}, "notes": ["A learned potential took the relaxation's first steps, and DFT finished it. No distortion of lower symmetry was looked for, except any that an order of spins or orbitals brings, so the crystal may be unstable against one.", "The hull is built from a list of measured and predicted phases of these elements, in the same method. Most of those were relaxed by a learned potential and then loosely by DFT, which in a few left the potential's cell as it was.", "In our tests the cohesive energies of 22 transition metals missed by 0.4 eV per atom on average, and a compound carries its elements' errors in proportion.", "The density takes Tc's mass number as 98.", "A label such as Cl1 counts that element's sites, in the structure's order.", "The formation energy is relative to bcc Rb, hcp Tc, O₂ molecules and Cl₂ molecules.", "Our list of phases has no other structure of this formula, so none was compared.", "Technetium has no stable isotope, so this crystal is radioactive."], "caution": "Some of these results are doubtful; see the notes after them.", "values": {"formation_energy_eV_per_atom": -1.687, "energy_above_hull_meV_per_atom": 72, "cohesive_energy_eV_per_atom": 3.66, "band_gap_eV": 0.77, "gap_is_direct": true, "least_direct_gap_eV": 0.77, "density_g_per_cm3": 3.32, "volume_Å3_per_atom": 25.69, "magnetic_order": "none", "dimensions_of_bonding": 3, "is_polar": true, "nearest_neighbours_Å": {"Tc–O": 1.65, "Tc–Cl": 2.39, "Rb–Cl": 3.4}, "neighbours": {"Rb": "10 Cl (4 at 3.40, 4 at 3.41 and 2 at 3.55 Å) and 2 O at 3.58 Å [RbCl₁₀O₂ cuboctahedron]", "Tc": "1 O at 1.65 Å and 5 Cl (4 at 2.39 and 1 at 2.46 Å) [TcOCl₅ octahedron, uneven bonds, angles 85 to 95°]", "O": "1 Tc at 1.65 Å and 4 Rb at 3.58 Å", "Cl1": "1 Tc at 2.46 Å and 4 Rb at 3.55 Å", "Cl2": "1 Tc at 2.39 Å and 4 Rb (2 at 3.40 and 2 at 3.41 Å)"}, "lowest_mixture_of_other_formulas": [{"formula": "Rb2TcCl6", "space_group": "Fm-3m", "share_of_atoms": 0.75, "formation_energy_eV_per_atom": -1.752, "structure_is_from": "the Materials Project"}, {"formula": "RbTcO4", "space_group": "I4_1/a", "share_of_atoms": 0.167, "formation_energy_eV_per_atom": -1.86, "structure_is_from": "the Materials Project"}, {"formula": "RbCl3", "space_group": "Pnma", "share_of_atoms": 0.056, "formation_energy_eV_per_atom": -1.3, "structure_is_by_analogy": true}, {"formula": "RbCl", "space_group": "Pm-3m", "share_of_atoms": 0.028, "formation_energy_eV_per_atom": -2.282, "structure_is_from": "the Materials Project"}], "energy_above_that_mixture_meV_per_atom": 72}, "structure": {"cell": {"a": 7.101, "c": 9.173}, "sites": [["Rb", "4b", 0, 0.5, 0], ["Tc", "2a", 0, 0, 0.227], ["O", "2a", 0, 0, 0.047], ["Cl", "2a", 0, 0, 0.4948], ["Cl", "8c", 0.237, 0.237, 0.2504]], "relaxed_in": "r²SCAN+rVV10", "before_relaxation": {"source": "a calculated one from the Alexandria database", "space_group": "I4mm", "cell": {"a": 7.412, "c": 9.463}, "sites": [["Rb", "4b", 0, 0.5, 0], ["Tc", "2a", 0, 0, 0.2301], ["O", "2a", 0, 0, 0.0522], ["Cl", "2a", 0, 0, 0.4895], ["Cl", "8c", 0.2294, 0.2294, 0.2508]]}}, "notes_on_the_results": {"notes": ["The RbCl in the mixture lies 5 meV per atom below its usual form, which is in space group Fm-3m (COD 9009736).", "No moments survive from a start with parallel spins.", "The band gap is direct, at the zone-boundary point k = (0.5, 0.5, 0). Here k is in the reciprocal axes of the conventional cell.", "At its size, the gap in r²SCAN+rVV10 is typically 20 to 40% too narrow, by our tests, and can be under half the real one."], "on_the_method": {"known_error": "On compounds with a large volume per atom in our tests, it missed measured formation enthalpies by 0.06 eV per atom and volumes by 1.7% on average. Its competing phases and elements may have used any of our builds. Put on one zero, their energies agreed within 0.13 meV per atom in nine of ten, but about one magnetic run in fifty ended in another state."}}, "run_times": {"relaxation_and_ground_state": ["The learned potential PET-MAD, first guess at the structure, which DFT may not use (9 atoms): 8 s on 4 vCPUs (AMD EPYC).", "r²SCAN+rVV10 single point, 3 runs (9 atoms): from 9 s (192 k-points) to 19 s (75 k-points, spin-polarised) on 4 vCPUs (Intel Xeon), summing to 38 s.", "r²SCAN+rVV10 relaxation (9 atoms, 75 k-points, 7 steps): 20 s on 4 vCPUs (Intel Xeon).", "r²SCAN+rVV10 single point with band energies (9 atoms, 5×5×5 k-mesh, bands at 59 k-points): 6 s on 16 vCPUs (Intel Xeon).", "r²SCAN+rVV10 single point with band energies (9 atoms, 5×5×5 k-mesh, bands at 4 k-points): 9 s on 4 vCPUs (Intel Xeon).", "Together these used 6.6 vCPU-minutes."]}}